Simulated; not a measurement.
{"material": "A free film of polar orthorhombic (Pca2₁) HfO2 with (011) faces, 8 layers of cations thick, at its crystal's own lattice, with 1 × (O²⁻ added on the polarisation's positive face and O²⁻ taken off on its negative one) in the cell", "series": ["A free film of polar orthorhombic (Pca2₁) HfO2 with (011) faces, 8 layers of cations thick, at its crystal's own lattice. What changes is what cancels the polarisation's bound charge.", "A free film of a compound in the phase polar orthorhombic (Pca2₁) with (011) faces, 8 layers of cations thick, at its crystal's own lattice, with 1 × (O²⁻ added on the polarisation's positive face and O²⁻ taken off on its negative one) in the cell. What changes is the compound."], "method": "Plane-wave PAW DFT in VASP 6.6.1, with static nuclei and a 600 eV cutoff, on a neutral periodic film of Hf16O32 with 14 Å of vacuum and a dipole correction. It was cut from the crystal's r²SCAN+rVV10 structure (indexed on a cell of 5.225, 5.015 and 5.038 Å at 90.0°, 90.0° and 90.0°), with a face of 5.225 × 7.108 Å at 90.0°. Energies are on a 2×1 k-mesh that is shifted off Γ. Levels are on a 2×2 one with Γ, which can miss a band's edge, and so are HSE06's energies, as differences from r²SCAN+rVV10's. One-shot HSE06 is HSE06's energy and levels on r²SCAN+rVV10's orbitals, without self-consistency. There is no vibrational energy, substrate or electrode. The learned potential PET-MAD, with an electrostatic term of ours, relaxed 811 arrangements of a face on 1 cut of the crystal, with the inside held, and then 25 whole films. With its steps, r²SCAN+rVV10 relaxed 2 structures, and this is the lowest that keeps the phase. The others ended -0.88 eV from it. No larger cell was searched, and no other phase unless the film fell into it. Every atom was free, with no symmetry. The other functionals' values are single points on that structure and on its crystal's. By our own marks, a film keeps its phase if at most a twentieth of its middle layers' bonds break, as few are new, and as vectors they lie within 0.35 Å of the crystal's on average. A bond that moves by over 1.2 Å counts as broken.", "known_errors": ["We have no measured energy for this sort of ending.", "The crystals' ionisation energies in HSE06, one-shot or self-consistent, against 9 from photoemission on oxides and GaN: 7% off on average (our mark is 10%), and 3 are too large in size; the changes between them are 71% off (mark 50%), and 24 of 27 go the right way. This missed our marks.", "A search with twice the effort, from another seed, found a lower form, by over 0.02 J/m², in 3 of 34 films with an ending or moved ions that keep their phase. The largest gain was 0.09 J/m², or 8% of their mean surface energy.", "The records give the forms so found, but a film with no such start may have missed as much.", "In PBEsol, Quantum ESPRESSO's energies for each area differ from VASP's by 1.1% on average, in 82 of our bare films.", "On average over the 348 of our bare HfO2 films that had both, one-shot HSE06 differs from self-consistent HSE06 by 0.3% in the energy for each area, +0.05 eV (+0.6%) in the ionisation energy and +0.13 eV (+2.5%) in the gap.", "Another code, our DFT code, with its own PAW files, puts the polar, antipolar and tetragonal crystals' r²SCAN+rVV10 energies over the monoclinic's within 2.1 meV per cation of VASP's, and within 3.5%."], "doubts": ["Some of these results are doubtful; see the notes after them."], "thickness_at_the_crystal's_density_nm": 1.42, "r²SCAN+rVV10_phase": "Of the 81 bonds that its middle has as cut, it has broken 3, and it has made 3 new. As vectors they lie 0.33 Å from the crystal's. The coordination there is 6.9. So it keeps its phase. It is only metastable, as another film that was found lies 0.88 eV a cell (55 meV per cation) lower in r²SCAN+rVV10, at the same lattice. Of the 81 bonds that that one's middle has as cut, it has broken 6, and it has made 4 new. As vectors they lie 0.38 Å from the crystal's. The coordination there is 6.8. So it has left its phase, as it was cut. Of the compound's crystals that we calculated, each turned and strained to fit, the nearest to its middle is monoclinic (P2₁/c), with the atoms a root-mean-square 0.41 Å off, and the next is polar orthorhombic (Pca2₁), at 0.42 Å. That is no close fit.", "energies": {"about": "The film's energy over that of its crystal, for the area of its two faces, so it's their mean.", "excess_energy_J_per_m2": {"r²SCAN+rVV10": 2.157, "r²SCAN": 1.908, "PBEsol": 1.767, "LDA": 2.013, "one-shot HSE06": 1.768, "HSE06": 1.762, "spread_as_percent_of_the_main_value": 18}, "the_compound's_usual_phase": "monoclinic (P2₁/c)", "the_film's_energy_over_that_phase's_crystal_meV_per_cation": {"r²SCAN+rVV10": 669.8, "r²SCAN": 614.7, "PBEsol": 572.1, "LDA": 631.8, "one-shot HSE06": 584.2, "HSE06": 583.1}, "its_own_crystal's_part_of_that_meV_per_cation": {"r²SCAN+rVV10": 44.8, "r²SCAN": 61.7, "PBEsol": 60.0, "LDA": 48.6, "one-shot HSE06": 71.9, "HSE06": 72.4}, "energy_of_the_change_from_the_bare_film_eV": {"for": "each pair of charges", "r²SCAN+rVV10": 0.005, "r²SCAN": 0.095, "PBEsol": 0.066, "LDA": 0.154, "one-shot HSE06": 0.174, "HSE06": 0.182, "methods_agree_on_the_sign": "too close to tell"}}, "r²SCAN+rVV10_stress": {"about": "The film's stress beyond its crystal's, as the mean of its two faces. It's positive where a face would shrink, and x is along the cell's first axis.", "excess_stress_N_per_m": {"xx": -2.29, "yy": 6.0, "xy": 0.04}}, "r²SCAN+rVV10_polarisation": {"the_crystal's_bound_charge_by_formal_charges": "0.91 e on each face of the cell (39 μC/cm²), positive on the bottom", "opposite_charge_of_the_moved_ions_e": 2}, "levels_eV": {"the_top's_vacuum_over_the_bottom's": {"r²SCAN+rVV10": -1.67, "r²SCAN": -1.68, "PBEsol": -1.53, "LDA": -1.52, "HSE06": -1.81}, "about_the_edges": "Against the vacuum beside each face. The film's own edges are its last filled and first empty levels, wherever in the film they lie. The crystal's edges are those of the bulk, placed by the mean potential at the middle layers' cations, so they leave out surface states and confinement.", "the_film's_own_edges": {"r²SCAN+rVV10": {"top": {"ionisation_energy": 5.26, "electron_affinity": 1.69}, "bottom": {"ionisation_energy": 6.93, "electron_affinity": 3.37}, "gap": 3.57}, "one-shot HSE06": {"top": {"ionisation_energy": 6.0, "electron_affinity": 1.43}, "bottom": {"ionisation_energy": 7.68, "electron_affinity": 3.11}, "gap": 4.57}, "HSE06": {"top": {"ionisation_energy": 5.82, "electron_affinity": 1.47}, "bottom": {"ionisation_energy": 7.64, "electron_affinity": 3.29}, "gap": 4.35}}, "the_crystal's_edges": {"r²SCAN+rVV10": {"top": {"ionisation_energy": 5.68, "electron_affinity": 0.67}, "bottom": {"ionisation_energy": 7.36, "electron_affinity": 2.35}, "gap": 5.01}, "one-shot HSE06": {"top": {"ionisation_energy": 6.44, "electron_affinity": 0.17}, "bottom": {"ionisation_energy": 8.12, "electron_affinity": 1.84}, "gap": 6.27}, "HSE06": {"top": {"ionisation_energy": 6.28, "electron_affinity": 0.1}, "bottom": {"ionisation_energy": 8.09, "electron_affinity": 1.91}, "gap": 6.18}}, "change_in_the_crystal's_ionisation_energy_from_the_bare_film_as_the_faces'_mean": {"r²SCAN+rVV10": 0.17, "one-shot HSE06": 0.17, "HSE06": 0.14, "methods_agree_on_the_sign": "yes"}}, "r²SCAN+rVV10_structure": {"about": "Coordinations are Hoppe's effective ones, with their weighted bond lengths. An anion's charge is Bader's, with its hydrogens'. A face's anions are those down to 1.2 Å under its outer layer of cations.", "space_group_within_0.05_A": "P1", "its_cut_leaves_two_like_faces": false, "the_crystal": {"coordination": 6.8, "bond_A": 2.131, "bader_charge_e": 2.66, "anions": ["4 O on 3 cations at 2.10 Å, -1.32 e", "4 O on 4 cations at 2.17 Å, -1.34 e"]}, "layers_of_cations_from_the_top": {"coordination": [4.8, 6.3, 6.3, 7.0, 7.1, 7.1, 6.1, 4.3], "bond_A": [2.043, 2.114, 2.123, 2.145, 2.152, 2.15, 2.112, 2.005], "bader_charge_e": [2.58, 2.64, 2.64, 2.66, 2.66, 2.66, 2.62, 2.55]}, "spacings_between_them_A": [1.691, 1.79, 1.796, 1.705, 1.693, 1.686, 1.861], "their_changes_from_the_crystal's_percent": [-4.8, 0.7, 1.0, -4.1, -4.7, -5.1, 4.7], "each_face's_anions_and_any_foreign_ones_inside": {"top": ["1 O on 2 cations at 2.04 Å, -1.33 e", "3 O on 3 cations at 2.12 Å, -1.32 e"], "bottom": ["3 O on 2 cations at 1.98 Å, -1.26 e", "1 O on 3 cations at 2.12 Å, -1.32 e"]}, "cell_A": [[5.225, 0.0, 0.0], [0.0, 7.108, 0.0], [0.0, 0.0, 27.9]], "fractional_positions": {"O": "0.5122 0.9652 0.7493; 0.2627 0.4905 0.7350; 0.7337 0.4590 0.7228; 0.1260 0.1992 0.6890; 0.2111 0.7671 0.6735; 0.6399 0.1454 0.6642; 0.7356 0.7390 0.6619; 0.3766 0.4752 0.6310; 0.8775 0.3935 0.6079; 0.2631 0.0207 0.6039; 0.7549 0.9722 0.5888; 0.1123 0.7203 0.5671; 0.6128 0.6197 0.5438; 0.2490 0.2791 0.5427; 0.7442 0.2308 0.5296; 0.4042 0.9505 0.5088; 0.8936 0.8421 0.4799; 0.2432 0.5286 0.4793; 0.7531 0.4743 0.4659; 0.0956 0.1598 0.4597; 0.5967 0.0676 0.4238; 0.2582 0.7693 0.4114; 0.3873 0.3844 0.4038; 0.7470 0.7179 0.3984; 0.9040 0.2799 0.3753; 0.2424 0.0220 0.3490; 0.1156 0.5958 0.3378; 0.7528 0.9700 0.3348; 0.5875 0.4679 0.3138; 0.3755 0.8393 0.2774; 0.0196 0.2270 0.2606; 0.8936 0.7250 0.2507", "Hf": "0.4684 0.2310 0.7218; 0.4998 0.7048 0.7196; 0.0200 0.4899 0.6702; 0.9678 0.9835 0.6499; 0.4591 0.7488 0.5981; 0.5356 0.2445 0.5937; 0.9656 0.4902 0.5323; 0.0401 0.0076 0.5308; 0.4601 0.2552 0.4741; 0.5330 0.7374 0.4668; 0.0315 0.5098 0.4126; 0.9684 0.9859 0.4069; 0.5425 0.2204 0.3558; 0.4610 0.7488 0.3428; 0.9304 0.4867 0.2833; 0.0385 0.9589 0.2819"}}, "notes_on_the_results": {"doubts": ["By formal charges, the crystal's polarisation and any moved ions leave over 11 μC/cm² on each face. So its energy and stress include those of the field and the changed polarisation throughout it, and aren't its faces' own.", "Any faces with which it leaves its phase are passed over, so its faces needn't be those that it has at other thicknesses.", "The bare film that its change counts from is only metastable, 0.36 J/m² over one that has left the phase, in r²SCAN+rVV10.", "It seems to have split into two opposed polar domains, so no shift is given.", "No barrier towards the lower film was calculated, so this one may only rest on a shoulder on the way there."]}, "run_times": ["a crystal's r²SCAN+rVV10 relaxation in VASP, with steps from PET-MAD, 6 runs (12 atoms): 264 to 519 s each on 8 vCPUs (AMD EPYC).", "a search of the faces with the learned potential PET-MAD, 5 runs (48 atoms): 299 to 447 s each on 16 vCPUs (AMD EPYC, Intel Xeon).", "a film's r²SCAN+rVV10 relaxation in VASP, with steps from PET-MAD, 9 runs (48 atoms): 380 to 2,194 s each on 16 vCPUs (AMD EPYC, Intel Xeon).", "relaxations with the learned potential PET-MAD, 2 runs (48 atoms): 50 to 75 s each on 8 vCPUs (AMD EPYC).", "a film's single points in VASP, in r²SCAN+rVV10, r²SCAN, PBEsol and the LDA, with Bader's charges by critic2, 2 runs (48 atoms): 600 to 655 s each on 16 vCPUs (AMD EPYC, Intel Xeon).", "a film's one-shot HSE06 single point in VASP, after one in r²SCAN+rVV10, 2 runs (48 atoms): 608 to 739 s each on 16 vCPUs (Intel Xeon).", "a film's HSE06 single point in VASP, after one in r²SCAN+rVV10, 2 runs (48 atoms): 3,244 to 4,595 s each on 32 vCPUs (AMD EPYC, Intel Xeon).", "a crystal's single points in VASP, in r²SCAN+rVV10, r²SCAN, PBEsol and the LDA, with Bader's charges by critic2, 2 runs (12 atoms): 138 to 257 s each on 8 vCPUs (AMD EPYC, Intel Xeon).", "a crystal's one-shot HSE06 single point in VASP, after one in r²SCAN+rVV10, 3 runs (12 atoms): 124 to 135 s each on 8 vCPUs (AMD EPYC, Intel Xeon).", "a crystal's HSE06 single point in VASP, after one in r²SCAN+rVV10, 3 runs (12 atoms): 583 to 711 s each on 32 vCPUs (AMD EPYC).", "a crystal's r²SCAN+rVV10 relaxation in VASP, with steps from PET-MAD, 3 runs (12 to 24 atoms): 415 to 482 s each on 16 vCPUs (AMD EPYC).", "a crystal's single points in VASP, in r²SCAN+rVV10, r²SCAN, PBEsol and the LDA, with Bader's charges by critic2 (12 atoms): 176 s on 16 vCPUs (AMD EPYC)."]}